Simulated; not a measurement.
{"formula": "Sr6IrPd", "space_group": "C2/m", "property": "plasma frequency and Fermi velocity", "method": {"name": "r²SCAN+rVV10", "program": "The DFT code and BoltzTraP2 26.3.1", "known_error": "In our tests on 28 metals, its plasma frequencies missed the measured ones by 13% in the median and were mostly too high, most of all in the magnets Fe and FeSn, at 1.7 and 2.6 times the measured."}, "notes": ["BoltzTraP2 interpolated the bands from 1369 irreducible k-points. The sums over the Fermi surface are at 300 K, without spin–orbit coupling. The plasma frequency is Drude's, unscreened. All electrons are taken to have one mean free path λ, which isn't calculated. Correlations that make electrons heavier are left out."], "structure": {"cell": {"a": 7.417, "b": 12.713, "c": 7.407, "beta": 107.28}, "sites": [["Sr", "4i", 0.2482, 0, 0.7574], ["Sr", "8j", 0.2398, 0.1574, 0.245], ["Ir", "2a", 0, 0, 0], ["Pd", "2d", 0, 0.5, 0.5]], "relaxed_in": "r²SCAN+rVV10", "starting_structure": "a calculated one from the Alexandria database"}, "values": {"plasma_frequency_eV": 2.3, "rms_fermi_velocity_1e5_m_per_s": 3.85, "resistivity_times_mean_free_path_1e-16_ohm_m2": 38.9, "lowest_plasma_frequency_eV": 1.98, "highest_plasma_frequency_eV": 2.53, "resistivity_times_mean_free_path_along_best_axis_1e-16_ohm_m2": 31.4, "resistivity_times_mean_free_path_along_worst_axis_1e-16_ohm_m2": 59.3}, "ground_state": {"method": "r²SCAN+rVV10", "program": "dft", "energy_above_hull_meV_per_atom": 36, "magnetic_order": "none"}, "notes_on_the_results": {"notes": ["The plasma frequency is 2.53 eV at 5° from [101], 2.34 along b and 1.98 at 5° from [10−1], with a root mean square of 2.30. On their own k-mesh, these sums have 0.57 states per eV and atom at the Fermi level.", "The resistivity times λ is 31.4 × 10⁻¹⁶ Ω m² at 2° from [101], 35.2 along b and 59.3 at 2° from [10−1], with a harmonic mean of 38.9."]}, "run_times": {"this_property": ["r²SCAN+rVV10 single point with band energies, 7 runs (8 atoms, 135 k-points): from 10 s (bands at 75 k-points) to 36 s (bands at 1,369 k-points) on 16 vCPUs (AMD EPYC), summing to 2.4 min.", "BoltzTraP2, band interpolation and Boltzmann transport, 4 runs (8 atoms): from 3 s (5 bands, 75 irreducible k-points) to 15 s (6 bands, 1,369 irreducible k-points) on 4 vCPUs (AMD EPYC), summing to 27 s.", "Together these used 40 vCPU-minutes."]}}